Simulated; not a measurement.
{"formula": "MnRh5Se8", "space_group": "F-43m", "property": "relaxed structure and formation energy", "method": {"name": "r²SCAN", "program": "dft", "known_error": "On compounds other than oxides and halides in our tests, it missed measured formation enthalpies by 0.06 eV per atom and volumes by 1.6% on average. Its competing phases and elements may have used any of our builds. Put on one zero, their energies agreed within 0.13 meV per atom in nine of ten, but about one magnetic run in fifty ended in another state."}, "notes": ["A learned potential took the relaxation's first steps, and DFT finished it. No distortion of lower symmetry was looked for, except any that an order of spins or orbitals brings, so the crystal may be unstable against one.", "The hull is built from a list of measured and predicted phases of these elements, in the same method. Most of those were relaxed by a learned potential and then loosely by DFT, which in a few left the potential's cell as it was.", "In our tests the cohesive energies of 22 transition metals missed by 0.4 eV per atom on average, and a compound carries its elements' errors in proportion.", "A label such as Rh1 counts that element's sites, in the structure's order.", "Our list of phases has no other structure of this formula, so none was compared.", "The calculation leaves out spin–orbit coupling, which is strong on Rh, and can change or remove the moments, and with them the order and any gap.", "r²SCAN can choose the wrong magnetic order, or give one to a crystal that really has none."], "caution": "Some of these results are doubtful; see the notes after them.", "values": {"formation_energy_eV_per_atom": -0.523, "energy_above_hull_meV_per_atom": 42, "cohesive_energy_eV_per_atom": 4.14, "band_gap_eV": 0.11, "gap_is_direct": false, "least_direct_gap_eV": 0.27, "density_g_per_cm3": 7.04, "volume_Å3_per_atom": 20.24, "magnetic_order": "ferrimagnetic", "kind_of_order_is_decided_in_this_method": true, "net_moment_μB_per_formula_unit": 2.0, "dimensions_of_bonding": 3, "is_polar": false, "nearest_neighbours_Å": {"Rh–Se": 2.46, "Mn–Se": 2.47}, "neighbours": {"Mn": "4 Se at 2.47 Å [MnSe₄ tetrahedron]", "Rh1": "4 Se at 2.46 Å [RhSe₄ tetrahedron]", "Rh2": "6 Se (3 at 2.49 and 3 at 2.50 Å) [RhSe₆ octahedron, angles 84 to 96°]", "Se1": "4 Rh (1 at 2.46 and 3 at 2.49 Å)", "Se2": "1 Mn at 2.47 Å and 3 Rh at 2.50 Å"}, "shortest_distances_of_other_pairs_Å": {"Rh–Rh": 3.67}, "lowest_mixture_of_other_formulas": [{"formula": "Rh3Se4", "space_group": "C2/m", "share_of_atoms": 0.5, "formation_energy_eV_per_atom": -0.495, "structure_is_by_analogy": true}, {"formula": "Rh2Se3", "space_group": "Pbcn", "share_of_atoms": 0.357, "formation_energy_eV_per_atom": -0.512, "structure_is_from": "the Materials Project"}, {"formula": "MnSe", "space_group": "F-43m", "share_of_atoms": 0.143, "formation_energy_eV_per_atom": -0.94, "structure_is_from": "the Materials Project"}], "energy_above_that_mixture_meV_per_atom": 42}, "structure": {"cell": {"a": 10.426}, "sites": [["Mn", "4a", 0, 0, 0], ["Rh", "4c", 0.25, 0.25, 0.25], ["Rh", "16e", 0.6245, 0.6245, 0.6245], ["Se", "16e", 0.386, 0.386, 0.386], ["Se", "16e", 0.8633, 0.8633, 0.8633]], "relaxed_in": "r²SCAN", "before_relaxation": {"source": "a calculated one from the Alexandria database", "space_group": "F-43m", "cell": {"a": 10.434}, "sites": [["Mn", "4a", 0, 0, 0], ["Rh", "4c", 0.25, 0.25, 0.25], ["Rh", "16e", 0.6244, 0.6244, 0.6244], ["Se", "16e", 0.3849, 0.3849, 0.3849], ["Se", "16e", 0.8655, 0.8655, 0.8655]]}}, "notes_on_the_results": {"notes": ["Through its 4 Se, Mn shares corners with 12 Rh. Through its 4 Se, Rh1 shares corners with 12 Rh (Rh–Se–Rh 122°). Through its 6 Se, Rh2 shares edges with 6 Rh, and corners with 3 Mn and 3 Rh (Rh–Se–Rh 122°).", "The formation energy is relative to antiferromagnetic δ-Mn (lower in r²SCAN than its usual form), fcc Rh and trigonal Se.", "The MnSe in the mixture lies 40 meV per atom below its usual form, which is in space group Fm-3m (COD 1541251).", "The band gap is indirect, from W to X. Both edges of the gap belong to the majority spin. The least direct gap within one spin lies at W.", "Calculated moments can open a gap as narrow as this crystal's in one that is really a metal, as r²SCAN's do in TaSe₂, though a real gap may also be wider."]}, "run_times": {"relaxation_and_ground_state": ["The learned potential PET-OMat, first guess at the structure, which DFT may not use (14 atoms): 8 s on 4 vCPUs (Intel Xeon).", "r²SCAN single point, 2 runs (14 atoms, 4×4×4 k-mesh, spin-polarised): 61 s (light settings) and 5.2 min on 4 vCPUs.", "r²SCAN single point (56 atoms, 16 k-points, spin-polarised, light settings): 8.9 min on 16 vCPUs (AMD EPYC).", "r²SCAN relaxation, 2 runs (spin-polarised): 14 s (14 atoms, 5×5×5 k-mesh, 5 steps) and 50 s (28 atoms, 64 k-points, 4 steps) on 16 vCPUs (AMD EPYC).", "r²SCAN single point, 5 runs (spin-polarised): from 14 s (14 atoms, 4×4×4 k-mesh, light settings) to 75 s (28 atoms, 32 k-points, light settings) on 4 vCPUs, summing to 3.9 min.", "r²SCAN single point, 7 runs (spin-polarised): from 16 s (28 atoms, 32 k-points, light settings) to 43 s (28 atoms, 150 k-points) on 16 vCPUs (AMD EPYC), summing to 3.2 min.", "r²SCAN single point with band energies, 2 runs (14 atoms, 5×5×5 k-mesh, spin-polarised): 12 s (bands at 26 k-points) and 18 s (bands at 35 k-points) on 16 vCPUs (AMD EPYC).", "Together these used 4.3 vCPU-hours."]}}